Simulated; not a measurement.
{"formula": "C4H10O3S", "space_group": "P2_1/c", "property": "band gap", "method": {"name": "HSE06, without phonons or spin–orbit coupling, but for the values that name the coupling", "program": "dft", "known_error": "In our tests on crystals of molecules or rare-gas atoms, HSE06's gap was 2 to 4.6 eV narrower than our G₀W₀'s and 3.8 narrower than one measured band gap, though 0.3 above one edge of absorption."}, "notes": ["Coordinates of k are in the reciprocal axes of the conventional cell."], "values": {"band_gap_eV": 6.08, "gap_type": "indirect", "valence_top_at": "zone-boundary point k = (0, 0.5, 0)", "conduction_bottom_at": "zone-boundary point k = (0.5, 0, 0)", "least_direct_gap_eV": 6.23, "least_direct_gap_at": "zone-boundary point k = (0.5, 0, 0)", "band_gap_with_spin_orbit_eV": 6.08}, "structure": {"cell": {"a": 10.969, "b": 4.669, "c": 14.166, "beta": 123.43}, "sites": [["C", "4e", 0.0124, 0.22, 0.1353], ["C", "4e", 0.1407, 0.6945, 0.9019], ["C", "4e", 0.4285, 0.6704, 0.0608], ["C", "4e", 0.4346, 0.246, 0.8279], ["H", "4e", 0.0387, 0.1946, 0.5764], ["H", "4e", 0.0881, 0.1821, 0.7184], ["H", "4e", 0.1005, 0.6409, 0.6311], ["H", "4e", 0.1544, 0.4624, 0.9119], ["H", "4e", 0.1674, 0.7288, 0.3424], ["H", "4e", 0.3451, 0.1153, 0.3139], ["H", "4e", 0.3441, 0.6182, 0.2548], ["H", "4e", 0.4061, 0.0585, 0.5588], ["H", "4e", 0.4366, 0.7296, -0.0102], ["H", "4e", 0.448, 0.2156, 0.2576], ["O", "4e", 0.0218, 0.5829, 0.6404], ["O", "4e", 0.2381, 0.7348, 0.1192], ["O", "4e", 0.4036, 0.5462, 0.3327], ["S", "4e", 0.2706, 0.6393, 0.5359]], "relaxed_in": "r²SCAN+rVV10", "starting_structure": "a measured one from the Crystallography Open Database"}, "ground_state": {"method": "r²SCAN+rVV10", "program": "dft", "energy_above_hull_meV_per_atom": 179, "band_gap_eV": 4.89, "magnetic_order": "none"}, "notes_on_the_results": {"notes": ["Spin–orbit coupling doesn't change the gap in r²SCAN on this structure, and so is taken not to change HSE06's."]}, "run_times": {"this_property": ["HSE06 single point with band energies (72 atoms, 12 k-points, bands at 6 k-points): 62 s on 16 vCPUs (Intel Xeon).", "r²SCAN single point, 2 runs (72 atoms): 15 s (16 k-points) and 18 s (60 k-points) on 16 vCPUs (Intel Xeon).", "r²SCAN single point with band energies, 3 runs (72 atoms, 16 k-points): from 11 s (bands at 8 k-points) to 26 s (bands at 30 k-points) on 16 vCPUs (Intel Xeon), summing to 63 s.", "r²SCAN+SOC single point with band energies (72 atoms, 16 k-points, with a search for the band edges over many further k-points): 33 s on 16 vCPUs (Intel Xeon).", "Together these used 51 vCPU-minutes.", "Of these, the runs added for a study of the band edges with spin–orbit coupling (methods run: r²SCAN, r²SCAN+SOC) used 34 vCPU-minutes.", "A calculation may also rest on runs that weren't added for it."]}}